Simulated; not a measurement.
{"formula": "KFeSeS", "space_group": "C2", "property": "refractive index and optical absorption", "method": {"name": "r²SCAN+rVV10 by independent particles, moved to HSE06's gap, without excitons, local fields, phonons or spin–orbit coupling", "program": "dft", "known_error": "We have no test on magnets, and in our tests on 54 other crystals with direct gaps over 1.2 eV, it missed the refractive index measured below the gap by 3% on average."}, "notes": ["In a magnet one shift for all transitions is crude, and those within an ion's own shell, which colour many such crystals, are missing.", "HSE06 can open a false gap in a magnetic chalcogenide, pnictide or intermetallic compound of V, Cr, Fe, Co or Ni that is really a metal, or make a real gap far too wide: in one of our tests three times the measured one.", "The onsets share the error of HSE06's gap. In our tests on 44 magnetic insulators of 3d metals, HSE06 missed the measured gap, mostly an edge of absorption, by 0.7 eV on average, and was usually too wide.", "Coordinates of k are in the reciprocal axes of the conventional cell.", "The remaining notes are on the crystal's structure and ground state.", "Without a U, the gap in r²SCAN+rVV10 of a compound with moments on an open d shell can be several times too narrow.", "r²SCAN+rVV10 can choose the wrong magnetic order, or give one to a crystal that really has none."], "structure": {"cell": {"a": 7.137, "b": 11.382, "c": 5.515, "beta": 113.65}, "sites": [["K", "2a", 0, 0, 0], ["K", "2b", 0, 0.28, 0.5], ["Fe", "2a", 0, 0.6421, 0], ["Fe", "2b", 0, 0.6496, 0.5], ["Se", "4c", 0.2063, 0.5268, 0.3624], ["S", "4c", 0.1923, 0.7521, 0.8565]], "relaxed_in": "r²SCAN+rVV10", "starting_structure": "a calculated one from the Materials Project"}, "values": {"refractive_index_at_long_wavelengths": 2.37, "electronic_permittivity": 5.64, "refractive_index_at_589_nm": 2.72, "refractive_index_at_589_nm_by_polarisation": {"along b": 2.54, "at 37° from a": 2.66, "at 14° from c": 2.94}, "birefringence_at_long_wavelengths": 0.267, "birefringence_at_589_nm": 0.404, "abbe_number": null, "onset_of_direct_absorption_at_1_per_μm_eV": 2.36, "onset_above_band_gap_eV": 0.21, "onset_of_direct_absorption_at_10_per_μm_eV": 2.73, "direct_absorption_at_589_nm_per_μm": 0, "efficiency_of_an_ideal_solar_cell_0.5_μm_thick_by_direct_absorption_percent": 13.4}, "ground_state": {"method": "r²SCAN+rVV10", "program": "dft", "energy_above_hull_meV_per_atom": 3, "magnetic_order": "ferrimagnetic"}, "notes_on_the_results": {"notes": ["Every transition is moved up by 1.06 eV, which makes the least direct gap 2.36 eV, as in HSE06. The band gap in HSE06 is 2.16 eV, and without phonons nothing is absorbed between the two.", "The transition across r²SCAN+rVV10's least direct gap, at a point near k = (0.13, 0, −0.45), is weak: its Kane energy 2|p|²/m is 0.51 eV, as a mean over polarisations. That is summed over the 2 transitions within about 0.03 eV of the lowest. No transition at that point up to 3.0 eV higher has a mean Kane energy of 1 eV.", "Some polarisation reaches 1 per μm at 2.36 eV, and at 2.64 eV all of them do, a spread of 0.28 eV. The first polarisation lies at 13° from a and the last nearly perpendicular to the ab plane, 74° apart.", "Up to 9 eV, the mean ε₂, smoothed by 0.1 eV, has peaks of 8.6 at 3.1 eV and 6.4 at 3.8 eV.", "The mean index rises by 0.4877 from 656 to 486 nm, for an Abbe number of 3.5, which doesn't count, since the crystal absorbs at or near those wavelengths.", "Sunlight (AM1.5G) offers 11.4 mA/cm² above the band gap of 2.16 eV, of which a film 500 nm thick on a mirror, with no reflection at its front, absorbs 7.9 by direct transitions. With only the radiative loss of a perfect absorber with that gap, a film's efficiency would be 13.4%.", "The remaining notes are on the crystal's structure and ground state.", "Its opposed Fe moments are equal, as in an antiferromagnet, and it counts as ferrimagnetic only because no symmetry relates their sites."]}, "run_times": {"this_property": ["HSE06 single point with band energies (8 atoms, 36 k-points, bands at 6 k-points, spin-polarised): 50 s on 16 vCPUs (Intel Xeon).", "r²SCAN+rVV10 single point with independent-particle optics (8 atoms, 192 k-points, 95 bands, k·p interpolation between the k-points, spin-polarised): 36 s on 16 vCPUs (AMD EPYC).", "r²SCAN+rVV10 single point with independent-particle optics (8 atoms, 192 k-points, 1 k-point for the optics, 23 empty bands, spin-polarised): 1.7 min on 16 vCPUs (Intel Xeon).", "Together these used 50 vCPU-minutes."]}}